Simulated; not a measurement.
{"formula": "ZnHfN2", "space_group": "R-3m", "property": "spin–orbit splittings at the band edges", "method": {"name": "r²SCAN with spin–orbit coupling", "program": "dft", "known_error": "In our tests on 11 semiconductors with no atom heavier than tellurium, r²SCAN's split-off energies were typically 5% under the measured ones (in Carrier and Wei, arXiv:cond-mat/0403409), while its gaps are usually too narrow, and its spin splittings have had only one test against measurement (Sakano et al., arXiv:1205.3005)."}, "notes": ["The bands, and so the gap, were made self-consistent with spin–orbit coupling, with no atom moved.", "The crystal has an inversion, which with time reversal keeps every level twofold, so no band's spins are split.", "Coordinates of k are in the reciprocal axes of the conventional cell.", "The remaining notes are on the crystal's structure and ground state.", "The gap in r²SCAN is typically 20 to 30% too narrow, by our tests."], "structure": {"cell": {"a": 3.326, "c": 17.271}, "sites": [["Zn", "3a", 0, 0, 0], ["Hf", "3b", 0, 0, 0.5], ["N", "6c", 0, 0, 0.1044]], "relaxed_in": "r²SCAN", "starting_structure": "a calculated one from the Alexandria database"}, "values": {"r²SCAN_gap_without_the_coupling_eV": 1.58, "r²SCAN_gap_with_the_coupling_eV": 1.52, "valence_top_at": "zone-boundary point k = (0, 0, 1.5)", "conduction_bottom_at": "zone-boundary point k = (0.5, 0, 0.5)", "valence_spin_splitting_meV": 0, "valence_spin_splitting_coefficient_α_eV_Å": 0, "conduction_spin_splitting_meV": 0, "conduction_spin_splitting_coefficient_α_eV_Å": 0}, "ground_state": {"method": "r²SCAN", "program": "dft", "energy_above_hull_meV_per_atom": 99, "magnetic_order": "none"}, "notes_on_the_results": {"notes": ["Without the coupling, neither edge is a threefold level that lies clear of the other bands, so no split-off energy is given.", "The remaining notes are on the crystal's structure and ground state.", "The crystal lies 99 meV per atom above another structure of this formula, one from the Materials Project in space group P3m1."]}, "run_times": {"this_property": ["r²SCAN+SOC single point with band energies (4 atoms, 196 k-points, with a search for the band edges over many further k-points): 13 s on 4 vCPUs (AMD EPYC)."]}}